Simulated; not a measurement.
{"step": "OH* → H* + O*", "face": "Mo(321)", "about": "Part of a network of reactions for the thermal atomic layer deposition of Mo on itself. The slab was cut from the crystal at rev-vdW-DF2's lattice (a = 3.149 Å), and is 8.2 Å thick, with its lowest 45% of atoms held. It has narrow (110) terraces, between close-packed steps. In rev-vdW-DF2's tests of this slab with Cl, CO and an adatom, a finer k-mesh than the energies' moved an energy of adsorption by up to 0.02 eV (0.9%), a wider cell (where the site was the same) by 0.010 eV (0.5%), and more held layers by 0.007 eV (0.4%), where the percentages are of those energies' mean size.", "method": "Plane-wave PAW DFT in our DFT code. rev-vdW-DF2 made the structures and vibrations, from starts that learned potentials proposed, and r²SCAN+rVV10, optB88-vdW and RPBE are single points on those structures. optB88-vdW is close kin to rev-vdW-DF2, so their agreement shows little, and RPBE has no dispersion, so it binds large fragments too weakly. A star marks what is adsorbed. Each fragment is alone in its cell on a clean face, where a film that grows is crowded and rough. Energies are electronic, with no zero-point energy unless they say so. The slab is Mo66, with its lowest 30 atoms held, in a cell of 1.11 nm² by 22.5 Å, with a dipole correction. Its k-mesh is 2×2 shifted for structures and 3×3 for energies, which are extrapolated from a Gaussian smearing of 0.2 eV. Each energy had a search for lower electronic states. rev-vdW-DF2's also tested for a magnet, and the other methods have spin only where it found one. Wavenumbers are with the slab held still, so by the reduced mass the stretch of a bond to one of its atoms is too low, by up to about half where that atom is much the lighter. Reactants and products are each at their lowest found, and apart, from runs that aren't among those timed here. Atoms count as bonded within 1.22 times the sum of their covalent radii plus 0.1 Å, and hollows of different stacking aren't told apart.", "search": "The learned potential PET-MAD began 18 scans and 40 guesses with the bonds half made, and refined the lowest, which it also tried at 24 other places. Another learned potential climbed from 32 copies of the lowest tops. DFT tried 3 of the lowest paths, and a lower one may exist. Moves between sites and conformers are taken to be faster than the step. One calculator jumped between all these structures, which is the likely cause of any warning on its trajectory's energy.", "known_errors": ["Against 15 barriers of small molecules on Ru, Rh, Ir and NiAl, derived from measurements (three are those of functionals that match molecular beams, one of them RPBE), the mean absolute error was 0.41 eV (46% of the mean size) in rev-vdW-DF2, 0.50 (55%) in r²SCAN+rVV10, 0.35 (39%) in optB88-vdW and 0.16 (18%) in RPBE. On average rev-vdW-DF2 put the 7 from the gas 0.56 eV (77%) too low, the 5 splittings on the surface 0.29 eV (31%) too low and the 3 recombinations 0.28 eV (22%) too high. In rev-vdW-DF2, 29 differences between them of over 0.2 eV (0.87 on average) were 58% off, and 86% had the right sign. So rev-vdW-DF2 missed our pass mark (0.2 eV and 25%, with differences under 50% off and 85% right in sign). RPBE met it. Trends between faces are barely tested. No measured case had a halogen, a precursor or a large ligand, or was on Mo or a silicide.", "A random 162 steps were searched again on PET-MAD alone, about three times as hard and from another seed. In rev-vdW-DF2 its top was over 0.1 eV lower (about 14% of a typical barrier) in 24, and that much higher in 11. Only 10 of the lower ones were converged saddles that lead to the products, and those were at most 0.5 eV lower.", "As a test of the program alone, VASP made r²SCAN+rVV10 single points on the same structures for 1099 steps of smaller fragments without spin. Its barriers differed from our DFT code's by a mean 0.004 eV (0.6% of their mean size), and by at most 0.03."], "outcome": "The top is a saddle that was converged on DFT's forces, with a negative curvature along its mode. DFT relaxations from its two sides gave the structures before and after it. Those could stop at 0.05 eV/Å, so either may be a shelf and no true minimum.", "top_above_the_reactants_eV": {"rev-vdW-DF2": 0.82, "r²SCAN+rVV10": 0.89, "optB88-vdW": 0.89, "RPBE": 1.02, "range": "0.20 eV, 22% of their mean size (0.07 eV without RPBE)"}, "reaction_energy_eV": {"rev-vdW-DF2": -0.78, "r²SCAN+rVV10": -0.85, "optB88-vdW": -0.78, "RPBE": -0.66, "range": "0.19 eV, 25% of their mean size (0.07 eV without RPBE)", "signs": "agree"}, "rates": {"about": "By transition-state theory, at kT/h over the highest in free energy of the top and the two sides, with no tunnelling, diffusion or count of equivalent paths. Where two fragments meet, a constant is per site, and is to be multiplied by both coverages. The adsorbate's atoms vibrate harmonically on a rigid slab, with imaginary modes and those under 50 cm⁻¹ raised to that, which understates the entropy of what is loosely bound.", "°C": [200, 300, 400], "forward": {"rev-vdW-DF2_zero_point_change_to_the_top_eV": -0.17, "rev-vdW-DF2_prefactor_over_the_top_at_300_°C_per_s": "4.4e+12", "log10_rate_constant_per_s": {"rev-vdW-DF2": [5.7, 7.0, 7.8], "r²SCAN+rVV10": [4.9, 6.3, 7.3], "optB88-vdW": [5.0, 6.4, 7.3], "RPBE": [3.6, 5.2, 6.3], "range": [2.1, 1.8, 1.5], "range_without_RPBE": [0.8, 0.7, 0.5]}}, "backward": {"rev-vdW-DF2_zero_point_change_to_the_top_eV": -0.06, "rev-vdW-DF2_prefactor_over_the_top_at_300_°C_per_s": "9.9e+12", "log10_rate_constant_per_s": {"rev-vdW-DF2": [-3.4, -0.5, 1.6], "r²SCAN+rVV10": [-5.0, -1.8, 0.5], "optB88-vdW": [-4.1, -1.1, 1.1], "RPBE": [-4.3, -1.2, 1.0], "range": [1.6, 1.3, 1.1], "range_without_RPBE": [1.6, 1.3, 1.1]}}}, "in_rev-vdW-DF2": {"apart": {"OH*": "O to 2 Mo", "H*": "H to 2 Mo", "O*": "O to 3 Mo"}, "along_the_path": {"before": {"eV_against_the_top_on_the_structures_mesh": -0.8, "parting_O1–H2_Å": 0.98, "bonded": "O to 2 Mo"}, "top": {"eV_against_the_top_on_the_structures_mesh": 0.0, "parting_O1–H2_Å": 1.29, "bonded": "O to 3 Mo; H to 1 Mo"}, "after": {"eV_against_the_top_on_the_structures_mesh": -1.19, "parting_O1–H2_Å": 2.38, "bonded": "O to 3 Mo; H to 3 Mo"}}, "at_the_top": {"bonds_to_the_slab_Å": {"O1–Mo(s)": [2.07, 2.09, 2.31], "H2–Mo(s)": [1.99]}, "bader_charge_e": -0.95, "bader_charges_e": {"O1": -1.07, "H2": 0.12}, "work_function_eV": {"clean": 4.45, "with_it": 4.51}, "d_band_centre_of_the_bonded_atoms_when_clean_eV": -0.18, "largest_move_of_a_slab_atom_Å": 0.16, "wavenumbers_cm-1": "1395i 251 335 466 582 1239", "structure_Å": "O1 0.00 0.00 0.75; H2 0.84 0.92 0.45; Mo(s) 0.24 0.72 -1.43; Mo(s) -1.94 -0.05 0.04; Mo(s) 0.30 -1.93 0.00"}}, "run_times": ["a search for a fragment's poses with the learned potential PET-MAD (68 atoms): 116 s on 16 vCPUs (AMD EPYC).", "a search for a step's saddles with the learned potential PET-MAD (68 atoms): 395 s on 16 vCPUs (AMD EPYC).", "rev-vdW-DF2 search for a saddle and its ends in our DFT code, with the learned potential PET-MAD choosing the steps (68 atoms): 821 s on 16 vCPUs (AMD EPYC).", "rev-vdW-DF2 relaxation of a slab in our DFT code (66 atoms): 29 s on 16 vCPUs (AMD EPYC).", "rev-vdW-DF2 single point on a slab in our DFT code, with a search for lower electronic states, 3 runs (66 to 68 atoms): 15 to 253 s each on 16 vCPUs (AMD EPYC).", "r²SCAN+rVV10 single point on a slab in our DFT code, with a search for lower electronic states, 2 runs (66 to 68 atoms): 109 to 173 s each on 16 vCPUs (AMD EPYC).", "optB88-vdW single point on a slab in our DFT code, with a search for lower electronic states, 2 runs (66 to 68 atoms): 31 to 72 s each on 16 vCPUs (AMD EPYC).", "RPBE single point on a slab in our DFT code, with a search for lower electronic states, 2 runs (66 to 68 atoms): 29 to 48 s each on 16 vCPUs (AMD EPYC).", "searches for saddles and their ends with a learned potential, and not DFT (68 atoms): 14 s on one shared H100.", "rev-vdW-DF2 force constants of an adsorbate by finite differences in our DFT code (68 atoms): 208 s on 16 vCPUs (AMD EPYC)."]}